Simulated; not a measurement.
{"formula": "Ba2RhO5", "space_group": "Pnma", "property": "Bader charges", "method": {"name": "r²SCAN, with Bader's analysis of the density", "program": "our DFT code", "known_error": "In our tests on over 100 crystals, our DFT code's and VASP's mean charges of an element differed by 0.01 e in the median, and by about 0.3 e at most, in perchlorates, where our DFT code's match a calculation with all the electrons."}, "notes": ["Sites are numbered by element in the order of the structure's list, and are given only where an element's atoms differ by 0.05 e or more.", "A Bader charge is not an oxidation state: in a salt it's usually smaller, and in an alloy it also counts how the atoms share the space.", "Our own script averages the atoms' charges, and gives any maximum of the density on a bond between two like atoms of a non-metal or metalloid to those atoms.", "The remaining notes are on the crystal's structure and ground state.", "r²SCAN can choose the wrong magnetic order, or give one to a crystal that really has none."], "caution": "The crystal's structure or ground state is in some doubt; see the notes after the results.", "structure": {"cell": {"a": 7.322, "b": 5.683, "c": 11.484}, "sites": [["Ba", "4c", 0.019, 0.25, 0.2082], ["Ba", "4c", 0.33, 0.25, 0.9214], ["Rh", "4c", 0.3259, 0.25, 0.566], ["O", "4a", 0, 0, 0], ["O", "4c", 0.2066, 0.25, 0.4143], ["O", "4c", 0.4741, 0.25, 0.6983], ["O", "8d", 0.1777, 0.0083, 0.6205]], "relaxed_in": "r²SCAN", "starting_structure": "a calculated one from the Alexandria database"}, "values": {"mean_charges_e": {"Ba": 1.61, "Rh": 1.94, "O": -1.03}, "charges_of_unlike_sites_e": {"O1": -1.13, "O2": -1.12, "O3": -0.98, "O4": -0.97}, "mean_basin_volumes_Å3": {"Ba": 22.4, "Rh": 9.6, "O": 13.0}}, "ground_state": {"method": "r²SCAN", "program": "our DFT code", "energy_above_hull_meV_per_atom": 13, "magnetic_order": "antiferromagnetic"}, "notes_on_the_results": {"notes": ["The remaining notes are on the crystal's structure and ground state.", "Without a U, the gap in r²SCAN of a compound with moments on an open d shell can be several times too narrow.", "The ground state leaves out spin–orbit coupling, which is strong on Rh, and can change or remove the moments, and with them the order and any gap."]}, "run_times": {"this_property": ["Our DFT code, r²SCAN single point with Bader charges (64 atoms, 48 k-points, spin-polarised): 4.0 min on 16 vCPUs (Intel Xeon)."]}}